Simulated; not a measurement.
{"formula": "MgAl2Te4", "space_group": "I-42m", "property": "Raman spectrum", "method": {"name": "harmonic modes at Γ, from force constants by displacements in r²SCAN+rVV10, and Born charges and Raman tensors by perturbation theory in r²SCAN, with Placzek's formula for a powder's areas at 532 nm and 300 K, off resonance", "program": "The DFT code, with our own scripts for the modes, their symmetries and their areas", "known_error": "In our tests on 40 insulators, half of 110 measured Raman lines were met within 1.4%, and nine in ten within 7%; the line of largest area was the one that is measured strongest in 8 of 10 crystals (whose spectra we took from memory), and no efficiency was set against a measured one."}, "notes": ["Strongest means of largest area. Widths aren't calculated, and a narrow line may stand taller.", "Only a few kinds of bond are examined in naming a mode's motion, so it may also stretch others.", "Stability away from Γ wasn't calculated.", "The values leave out spin–orbit coupling.", "The remaining notes are on the crystal's structure and ground state.", "The gap in r²SCAN+rVV10 is typically 20 to 30% too narrow, by our tests.", "With spin–orbit coupling a gap in r²SCAN+rVV10 is usually too narrow, so it needn't be nearer the real one than the gap without."], "caution": "Some of these results are doubtful; see the notes after them.", "values": {"lines_allowed_by_symmetry": 12, "strongest_line_cm-1": 102, "strongest_line_percent_of_area": 56, "strongest_line_efficiency_1e-9_per_cm_per_sr": 2700, "total_efficiency_1e-9_per_cm_per_sr": 4900, "lines": [{"frequency_cm-1": 64, "symmetry": "E", "area_percent_of_strongest": 27, "kinetic_energy_and_motion": "Te 88%"}, {"frequency_cm-1": 83, "symmetry": "B1", "area_percent_of_strongest": "<1", "kinetic_energy_and_motion": "Te 84%, Al 16%"}, {"frequency_cm-1": 86, "symmetry": "E", "area_percent_of_strongest": 6, "kinetic_energy_and_motion": "Te 90%"}, {"frequency_cm-1": 94, "symmetry": "B2", "area_percent_of_strongest": 7, "kinetic_energy_and_motion": "Te 90%"}, {"frequency_cm-1": 102, "symmetry": "A1", "area_percent_of_strongest": 100, "kinetic_energy_and_motion": "Te 100%"}, {"frequency_cm-1": 140, "symmetry": "A1", "area_percent_of_strongest": 33, "kinetic_energy_and_motion": "Te 100%"}, {"frequency_cm-1": 243, "symmetry": "B2", "area_percent_of_strongest": "<1", "kinetic_energy_and_motion": "Mg 82%, Te 16%; stretches Mg–Te"}, {"frequency_cm-1": 256, "symmetry": "E", "area_percent_of_strongest": "<1", "kinetic_energy_and_motion": "Mg 72%; stretches Mg–Te"}, {"frequency_cm-1": 271, "symmetry": "E", "area_percent_of_strongest": 2, "kinetic_energy_and_motion": "Al 72%, Te 16%; stretches Al–Te"}, {"frequency_cm-1": 279, "symmetry": "B1", "area_percent_of_strongest": "<1", "kinetic_energy_and_motion": "Al 84%, Te 16%; stretches Al–Te"}, {"frequency_cm-1": 305, "symmetry": "E", "area_percent_of_strongest": "<1", "kinetic_energy_and_motion": "Al 92%; stretches Al–Te"}, {"frequency_cm-1": 361, "symmetry": "B2", "area_percent_of_strongest": 1, "kinetic_energy_and_motion": "Al 89%; stretches Al–Te"}], "optical_modes_by_where_symmetry_allows_them": {"Raman": "2A1 + 2B1", "Raman and infrared": "3B2 + 5E", "neither Raman nor infrared": "A2"}, "mean_electronic_permittivity": 6.39}, "structure": {"cell": {"a": 5.959, "c": 12.593}, "sites": [["Mg", "2a", 0, 0, 0], ["Al", "4d", 0, 0.5, 0.25], ["Te", "8i", 0.2279, 0.2279, 0.3759]], "relaxed_in": "r²SCAN+rVV10", "starting_structure": "a calculated one from the Alexandria database"}, "ground_state": {"method": "r²SCAN+rVV10", "program": "dft", "energy_above_hull_meV_per_atom": 17, "magnetic_order": "none"}, "notes_on_the_results": {"notes": ["In the vibration at 102 cm⁻¹, with the largest move of an atom taken as 0.1 Å, the first-order changes of length include +0.03 Å for Al–Te (2.64 Å long) and +0.06 Å for Mg–Te (2.78 Å long).", "With a least direct gap of only 1.97 eV in r²SCAN+rVV10, the Raman strengths are rough, and in our test a gap of 1.2 eV gave ZnO the wrong strongest line. They grow fast as a gap narrows, so any error in the gap shows in them, and a laser of 2.33 eV that is near the real gap, or above it, gives other strengths, by resonance.", "Polar modes are given at their transverse frequencies, with only the Raman area that is scattered within about 15 cm⁻¹ of those. Their longitudinal and oblique waves scatter at other frequencies, up to 372 cm⁻¹, and are left out of the lines, the total and the shares.", "The remaining notes are on the crystal's structure and ground state.", "The crystal lies 17 meV per atom above another structure of this formula, one built by analogy with a form of ZnAl₂Te₄, in space group I-4."]}, "run_times": {"this_property": ["r²SCAN+rVV10 finite-difference Γ-point phonons with their ground state (7 atoms, 75 k-points): 33 s on 16 vCPUs (Intel Xeon).", "r²SCAN DFPT permittivity and Born charges with their ground state (7 atoms, 75 k-points, further k-points of its own for the field's response): 67 s on 4 vCPUs (Intel Xeon).", "r²SCAN DFPT Raman tensors and χ⁽²⁾ with their ground state (7 atoms, 4×4×4 k-mesh, 6×6×6 k-mesh for the density and further k-points of its own for the field's response): 5.3 min on 16 vCPUs (AMD EPYC).", "Together these used 99 vCPU-minutes."]}}